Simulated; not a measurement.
{"formula": "Ti5Te", "space_group": "Cmmm", "property": "plasma frequency and Fermi velocity", "method": {"name": "r²SCAN", "program": "The DFT code and BoltzTraP2 26.3.1", "known_error": "In our tests on 28 metals, its plasma frequencies missed the measured ones by 13% in the median and were mostly too high, most of all in the magnets Fe and FeSn, at 1.7 and 2.6 times the measured."}, "notes": ["BoltzTraP2 interpolated the bands from 5899 irreducible k-points. The sums over the Fermi surface are at 300 K, without spin–orbit coupling, averaged over magnetic domains. The plasma frequency is Drude's, unscreened. All electrons are taken to have one mean free path λ, which isn't calculated. Correlations that make electrons heavier are left out.", "These are the figures of the magnetic order that is given, and can change much with that order.", "The remaining notes are on the crystal's structure and ground state.", "r²SCAN can give a metal moments that are too large, or that the real one lacks, and can choose the wrong order."], "values": {"plasma_frequency_eV": 2.09, "rms_fermi_velocity_1e5_m_per_s": 2.03, "resistivity_times_mean_free_path_1e-16_ohm_m2": 24.3, "lowest_plasma_frequency_eV": 1.58, "highest_plasma_frequency_eV": 2.49, "resistivity_times_mean_free_path_along_best_axis_1e-16_ohm_m2": 18.2, "resistivity_times_mean_free_path_along_worst_axis_1e-16_ohm_m2": 39.0}, "structure": {"cell": {"a": 4.103, "b": 13.102, "c": 3.983}, "sites": [["Ti", "2a", 0, 0, 0], ["Ti", "4i", 0, 0.3268, 0], ["Ti", "4j", 0, 0.1728, 0.5], ["Te", "2c", 0.5, 0, 0.5]], "relaxed_in": "r²SCAN", "starting_structure": "a calculated one from the Alexandria database"}, "ground_state": {"method": "r²SCAN", "program": "dft", "energy_above_hull_meV_per_atom": 75, "magnetic_order": "antiferromagnetic"}, "notes_on_the_results": {"notes": ["The plasma frequency is 2.49 eV along a, 2.11 along c and 1.58 along b, with a root mean square of 2.09. On their own k-mesh, these sums have 0.73 states per eV and atom at the Fermi level.", "The resistivity times λ is 18.2 × 10⁻¹⁶ Ω m² along a, 23.4 along c and 39.0 along b, with a harmonic mean of 24.3."]}, "run_times": {"this_property": ["r²SCAN single point with band energies, 18 runs (12 atoms, 486 k-points, spin-polarised): from 42 s (bands at 109 k-points) to 1.9 min (bands at 737 k-points) on 16 vCPUs (AMD EPYC), summing to 21 min.", "BoltzTraP2, band interpolation and Boltzmann transport, 4 runs (12 atoms, 18 bands): from 5 s (109 irreducible k-points) to 21 s (2,076 irreducible k-points) on 4 vCPUs (Intel Xeon), summing to 38 s.", "BoltzTraP2, band interpolation and Boltzmann transport (12 atoms, 18 bands, 5,899 irreducible k-points): 1.7 min on 32 vCPUs (AMD EPYC).", "Together these used 6.5 vCPU-hours."]}}